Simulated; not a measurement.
{"step": "PH2* → PH* + H*", "face": "RhAl(110)", "about": "Part of a network of reactions for the thermal atomic layer deposition of RhAl on itself. The slab was cut from the crystal at rev-vdW-DF2's lattice (a = 2.990 Å), and is 6.4 Å thick, with its lowest 50% of atoms held and Al and Rh outermost. In rev-vdW-DF2 it had the lowest surface energy of 8 endings of 5 low-index faces that aren't polar, each in its smallest cell, at chemical potentials midway between those of the film's equilibria with its two neighbouring solids. In rev-vdW-DF2's tests of this slab with Cl, CO and an adatom, a finer k-mesh than the energies' moved an energy of adsorption by up to 0.04 eV (2.3%), a wider cell (where the site was the same) by 0.009 eV (0.5%), and more held layers by 0.06 eV (3.7%), where the percentages are of those energies' mean size.", "method": "Plane-wave PAW DFT in our DFT code. rev-vdW-DF2 made the structures and vibrations, from starts that learned potentials proposed, and r²SCAN+rVV10, optB88-vdW and RPBE are single points on those structures. optB88-vdW is close kin to rev-vdW-DF2, so their agreement shows little, and RPBE has no dispersion, so it binds large fragments too weakly. A star marks what is adsorbed. Each fragment is alone in its cell on a clean face, where a film that grows is crowded and rough. Energies are electronic, with no zero-point energy unless they say so. The slab is Al32Rh32, with its lowest 32 atoms held, in a cell of 1.01 nm² by 22.5 Å, with a dipole correction. Its k-mesh is 2×2 shifted for structures and 3×3 for energies, which are extrapolated from a Gaussian smearing of 0.2 eV. Each energy had a search for lower electronic states. rev-vdW-DF2's also tested for a magnet, and the other methods have spin only where it found one. Wavenumbers are with the slab held still, so by the reduced mass the stretch of a bond to one of its atoms is too low, by up to about half where that atom is much the lighter. Reactants and products are each at their lowest found, and apart, from runs that aren't among those timed here. Atoms count as bonded within 1.22 times the sum of their covalent radii plus 0.1 Å, and hollows of different stacking aren't told apart.", "search": "The learned potential PET-MAD began 18 scans and 40 guesses with the bonds half made, and refined the lowest, which it also tried at 24 other places. Another learned potential climbed from 32 copies of the lowest tops. DFT tried 2 of the lowest paths, and a lower one may exist. Moves between sites and conformers are taken to be faster than the step. One calculator jumped between all these structures, which is the likely cause of any warning on its trajectory's energy.", "known_errors": ["Against 15 barriers of small molecules on Ru, Rh, Ir and NiAl, derived from measurements (three are those of functionals that match molecular beams, one of them RPBE), the mean absolute error was 0.41 eV (46% of the mean size) in rev-vdW-DF2, 0.50 (55%) in r²SCAN+rVV10, 0.35 (39%) in optB88-vdW and 0.16 (18%) in RPBE. On average rev-vdW-DF2 put the 7 from the gas 0.56 eV (77%) too low, the 5 splittings on the surface 0.29 eV (31%) too low and the 3 recombinations 0.28 eV (22%) too high. In rev-vdW-DF2, 29 differences between them of over 0.2 eV (0.87 on average) were 58% off, and 86% had the right sign. So rev-vdW-DF2 missed our pass mark (0.2 eV and 25%, with differences under 50% off and 85% right in sign). RPBE met it. Trends between faces are barely tested. No measured case had a halogen, a precursor or a large ligand, or was on Mo or a silicide.", "A random 162 steps were searched again on PET-MAD alone, about three times as hard and from another seed. In rev-vdW-DF2 its top was over 0.1 eV lower (about 14% of a typical barrier) in 24, and that much higher in 11. Only 10 of the lower ones were converged saddles that lead to the products, and those were at most 0.5 eV lower.", "As a test of the program alone, VASP made r²SCAN+rVV10 single points on the same structures for 1099 steps of smaller fragments without spin. Its barriers differed from our DFT code's by a mean 0.004 eV (0.6% of their mean size), and by at most 0.03."], "outcome": "The top is a saddle that was converged on DFT's forces, with a negative curvature along its mode. DFT relaxations from its two sides gave the structures before and after it. Those could stop at 0.05 eV/Å, so either may be a shelf and no true minimum.", "top_above_the_reactants_eV": {"rev-vdW-DF2": 0.41, "r²SCAN+rVV10": 0.47, "optB88-vdW": 0.44, "RPBE": 0.46, "range": "0.06 eV, 13% of their mean size (0.06 eV without RPBE)"}, "reaction_energy_eV": {"rev-vdW-DF2": 0.02, "r²SCAN+rVV10": 0.07, "optB88-vdW": 0.06, "RPBE": 0.1, "range": "0.08 eV, of values near zero (0.05 eV without RPBE)", "signs": "too near zero to tell"}, "rates": {"about": "By transition-state theory, at kT/h over the highest in free energy of the top and the two sides, with no tunnelling, diffusion or count of equivalent paths. Where two fragments meet, a constant is per site, and is to be multiplied by both coverages. The adsorbate's atoms vibrate harmonically on a rigid slab, with imaginary modes and those under 50 cm⁻¹ raised to that, which understates the entropy of what is loosely bound.", "°C": [200, 300, 400], "forward": {"rev-vdW-DF2_zero_point_change_to_the_top_eV": -0.12, "rev-vdW-DF2_prefactor_over_the_top_at_300_°C_per_s": "1.2e+13", "log10_rate_constant_per_s": {"rev-vdW-DF2": [9.9, 10.5, 11.0], "r²SCAN+rVV10": [9.2, 10.0, 10.5], "optB88-vdW": [9.5, 10.2, 10.7], "RPBE": [9.4, 10.1, 10.6], "range": [0.7, 0.5, 0.5], "range_without_RPBE": [0.7, 0.5, 0.5]}}, "backward": {"rev-vdW-DF2_zero_point_change_to_the_top_eV": -0.02, "rev-vdW-DF2_prefactor_over_the_top_at_300_°C_per_s": "1.6e+13", "log10_rate_constant_per_s": {"rev-vdW-DF2": [9.2, 9.9, 10.5], "r²SCAN+rVV10": [9.0, 9.8, 10.3], "optB88-vdW": [9.2, 10.0, 10.5], "RPBE": [9.5, 10.2, 10.7], "range": [0.5, 0.4, 0.4], "range_without_RPBE": [0.2, 0.2, 0.2]}}}, "in_rev-vdW-DF2": {"apart": {"PH2*": "P to 2 Al and 2 Rh", "H*": "H to 1 Al and 2 Rh", "PH*": "P to 1 Al and 2 Rh"}, "along_the_path": {"before": {"eV_against_the_top_on_the_structures_mesh": -0.06, "parting_P1–H2_Å": 1.6, "bonded": "P to 1 Al and 2 Rh; H to 1 Rh"}, "top": {"eV_against_the_top_on_the_structures_mesh": 0.0, "parting_P1–H2_Å": 1.96, "bonded": "P to 1 Al and 2 Rh; H to 1 Rh"}, "after": {"eV_against_the_top_on_the_structures_mesh": -0.3, "parting_P1–H2_Å": 3.16, "bonded": "P to 1 Al and 2 Rh; H to 2 Rh"}}, "at_the_top": {"bonds_to_the_slab_Å": {"P1–Rh(s)": [2.36, 2.47], "P1–Al(s)": [2.64], "H2–Rh(s)": [1.64]}, "own_bonds_Å": {"P1–H3": 1.48}, "bader_charge_e": -0.34, "bader_charges_e": {"P1": 0.24, "H2": -0.09, "H3": -0.49}, "work_function_eV": {"clean": 5.05, "with_it": 5.02}, "d_band_centre_of_the_bonded_atoms_when_clean_eV": -1.61, "largest_move_of_a_slab_atom_Å": 0.2, "wavenumbers_cm-1": "412i 146 194 243 299 662 723 1738 1939", "structure_Å": "P1 0.00 0.00 1.84; H2 -1.25 -1.50 1.60; H3 1.09 -0.98 2.05; Al(s) 1.49 -1.18 0.00; Rh(s) 0.46 1.27 -0.10; Rh(s) -1.22 -1.11 0.00"}}, "run_times": ["a search for a fragment's poses with the learned potential PET-MAD (67 atoms): 98 s on 16 vCPUs (Intel Xeon).", "a search for a step's saddles with the learned potential PET-MAD (67 atoms): 341 s on 16 vCPUs (AMD EPYC).", "rev-vdW-DF2 search for a saddle and its ends in our DFT code, with the learned potential PET-MAD choosing the steps (67 atoms): 270 s on 16 vCPUs (AMD EPYC).", "rev-vdW-DF2 relaxation of a slab in our DFT code (64 atoms): 21 s on 16 vCPUs (AMD EPYC).", "rev-vdW-DF2 single point on a slab in our DFT code, with a search for lower electronic states, 3 runs (64 to 67 atoms): 12 to 142 s each on 16 vCPUs (AMD EPYC).", "r²SCAN+rVV10 single point on a slab in our DFT code, with a search for lower electronic states, 2 runs (64 to 67 atoms): 55 to 77 s each on 16 vCPUs (AMD EPYC).", "optB88-vdW single point on a slab in our DFT code, with a search for lower electronic states, 2 runs (64 to 67 atoms): 19 to 35 s each on 16 vCPUs (AMD EPYC, Intel Xeon).", "RPBE single point on a slab in our DFT code, with a search for lower electronic states, 2 runs (64 to 67 atoms): 16 to 20 s each on 16 vCPUs (AMD EPYC).", "searches for saddles and their ends with a learned potential, and not DFT (67 atoms): 4 s on one shared H100.", "rev-vdW-DF2 force constants of an adsorbate by finite differences in our DFT code (67 atoms): 227 s on 16 vCPUs (Intel Xeon)."]}